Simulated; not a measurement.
{"formula": "BaWN3", "space_group": "C2/m", "property": "spin–orbit splittings at the band edges", "method": {"name": "r²SCAN with spin–orbit coupling", "program": "dft", "known_error": "In our tests on 11 semiconductors with no atom heavier than tellurium, r²SCAN's split-off energies were typically 5% under the measured ones (in Carrier and Wei, arXiv:cond-mat/0403409), while its gaps are usually too narrow, and its spin splittings have had only one test against measurement (Sakano et al., arXiv:1205.3005)."}, "notes": ["The bands, and so the gap, were made self-consistent with spin–orbit coupling, with no atom moved.", "The crystal has an inversion, which with time reversal keeps every level twofold, so no band's spins are split.", "Coordinates of k are in the reciprocal axes of the conventional cell.", "The remaining notes are on the crystal's structure and ground state.", "The gap in r²SCAN is typically 20 to 30% too narrow, by our tests."], "caution": "The crystal's structure or ground state is in some doubt; see the notes after the results.", "values": {"r²SCAN_gap_without_the_coupling_eV": 1.41, "r²SCAN_gap_with_the_coupling_eV": 1.39, "valence_top_at": "near k = (0.5, 0, −0.21)", "conduction_bottom_at": "near k = (0.29, 0, 0.15)", "valence_spin_splitting_meV": 0, "valence_spin_splitting_coefficient_α_eV_Å": 0, "conduction_spin_splitting_meV": 0, "conduction_spin_splitting_coefficient_α_eV_Å": 0}, "structure": {"cell": {"a": 13.848, "b": 3.894, "c": 6.499, "beta": 105.52}, "sites": [["Ba", "4i", 0.1025, 0, 0.312], ["W", "4i", 0.3396, 0, 0.1194], ["N", "4i", 0.1903, 0, 0.9794], ["N", "4i", 0.3573, 0, 0.4014], ["N", "4i", 0.4656, 0, 0.0536]], "relaxed_in": "r²SCAN", "starting_structure": "a calculated one from the Materials Project"}, "ground_state": {"method": "r²SCAN", "program": "dft", "energy_above_hull_meV_per_atom": 46, "magnetic_order": "none"}, "notes_on_the_results": {"notes": ["Without the coupling, neither edge is a threefold level that lies clear of the other bands, so no split-off energy is given.", "The remaining notes are on the crystal's structure and ground state.", "Another structure of this formula, one from the Materials Project in space group P2_1/c, lies 9 meV per atom below the crystal."]}, "run_times": {"this_property": ["r²SCAN+SOC single point with band energies (10 atoms, 72 k-points, with a search for the band edges over many further k-points): 11 s on 16 vCPUs (AMD EPYC)."]}}